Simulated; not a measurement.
{"formula": "Ti(SO4)2", "space_group": "C2/m", "property": "electric field gradients and quadrupole couplings", "method": {"name": "r²SCAN+rVV10", "program": "dft", "known_error": "In our tests on 74 crystals, 83 quadrupole couplings of various elements lay typically 10% from the measured ones, and within 25% four times in five, though small ones can be far off."}, "notes": ["The gradients are for atoms at rest. Vzz is the tensor's principal value of largest size. A coupling is the size of eQVzz/h, for the isotope's tabulated quadrupole moment Q (Stone, IAEA, INDC(NDS)-0833, 2021). A site's number counts its element's sites in the structure's order.", "The remaining notes are on the crystal's structure and ground state.", "The gap in r²SCAN+rVV10 is typically 20 to 30% too narrow, by our tests."], "caution": "The crystal's structure or ground state is in some doubt; see the notes after the results.", "values": {"sites": {"Ti": {"Vzz_1e21_V_per_m2": 5.72, "asymmetry": 0.75, "Vzz_axis": "along b", "isotope": "49Ti", "quadrupole_coupling_size_MHz": 34.2, "highest_NQR_line_MHz": 6.89}, "S": {"Vzz_1e21_V_per_m2": -5.12, "asymmetry": 0.16, "isotope": "33S", "quadrupole_coupling_size_MHz": 8.58, "highest_NQR_line_MHz": 4.31}, "O1": {"Vzz_1e21_V_per_m2": 14.1, "asymmetry": 0.11, "isotope": "17O", "quadrupole_coupling_size_MHz": 8.72, "highest_NQR_line_MHz": 2.61}, "O2": {"Vzz_1e21_V_per_m2": 11.5, "asymmetry": 0.25, "isotope": "17O", "quadrupole_coupling_size_MHz": 7.1, "highest_NQR_line_MHz": 2.1}, "O3": {"Vzz_1e21_V_per_m2": 12.0, "asymmetry": 0.32, "isotope": "17O", "quadrupole_coupling_size_MHz": 7.43, "highest_NQR_line_MHz": 2.19}}}, "structure": {"cell": {"a": 9.361, "b": 6.48, "c": 4.623, "beta": 98.99}, "sites": [["Ti", "2a", 0, 0, 0], ["S", "4i", 0.1976, 0, 0.6615], ["O", "4i", 0.1537, 0, 0.3361], ["O", "4i", 0.35, 0, 0.7385], ["O", "8j", 0.1205, 0.1786, 0.7847]], "relaxed_in": "r²SCAN+rVV10", "starting_structure": "a calculated one from the Alexandria database"}, "ground_state": {"method": "r²SCAN+rVV10", "program": "dft", "energy_above_hull_meV_per_atom": 106, "magnetic_order": "none"}, "notes_on_the_results": {"notes": ["The remaining notes are on the crystal's structure and ground state.", "The crystal's relaxation moved far from the starting structure.", "The crystal lies 106 meV per atom above another structure of this formula, one from our own calculations in space group P-3."]}, "run_times": {"this_property": ["r²SCAN+rVV10 single point with electric field gradients (11 atoms, 288 k-points): 10 s on 16 vCPUs (Intel Xeon)."]}}